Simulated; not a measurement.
{"formula": "SrIn2O4", "space_group": "Pnma", "property": "relaxed structure and ground state", "method": {"name": "r²SCAN+rVV10", "program": "dft", "in_general": "The crystal is relaxed with density functional theory in a plane-wave PAW code, using r²SCAN+rVV10, with spin. That is r²SCAN, a meta-GGA functional, with the nonlocal rVV10 term for dispersion forces. DFT starts from a learned potential's guess (PET-MAD or PET-OMat) where that lies near the starting structure, and from the starting structure too where the guess goes far. A few collinear magnetic orders are tried wherever a moment survives, and the relaxation keeps the starting symmetry unless such an order lowers it. All this is at 0 K, for perfectly ordered crystals, without zero-point energy, spin–orbit coupling or a Hubbard U."}, "values": {"volume_Å3_per_atom": 13.15, "density_g_per_cm3": 6.88, "formation_energy_eV_per_atom": -2.314, "cohesive_energy_eV_per_atom": 4.98, "band_gap_eV": 2.61, "least_direct_gap_eV": 2.66, "magnetic_order": "none"}, "structure": {"cell": {"a": 9.809, "b": 3.267, "c": 11.494}, "sites": [["Sr", "4c", 0.2444, 0.25, 0.1529], ["In", "4c", 0.0701, 0.25, 0.3889], ["In", "4c", 0.081, 0.25, 0.8938], ["O", "4c", 0.0805, 0.25, 0.5748], ["O", "4c", 0.2929, 0.25, 0.833], ["O", "4c", 0.3786, 0.25, 0.521], ["O", "4c", 0.4779, 0.25, 0.2827]], "relaxed_in": "r²SCAN+rVV10", "starting_structure": "a measured one from the Crystallography Open Database", "before_relaxation": {"space_group": "Pnma", "cell": {"a": 9.809, "b": 3.265, "c": 11.449}, "sites": [["Sr", "4c", 0.2447, 0.25, 0.1528], ["In", "4c", 0.0708, 0.25, 0.3889], ["In", "4c", 0.0804, 0.25, 0.8936], ["O", "4c", 0.083, 0.25, 0.571], ["O", "4c", 0.296, 0.25, 0.827], ["O", "4c", 0.379, 0.25, 0.519], ["O", "4c", 0.477, 0.25, 0.278]]}}, "measured": ["Measured at an unlisted temperature: a = 9.809 Å, b = 3.265 Å and c = 11.449 Å (Zeitschrift für anorganische und allgemeine Chemie, 1973; COD 2002261). The relaxed volume is 0.5% larger. In the measured cell, the relaxed fractional coordinates put every atom within 0.08 Å of its measured place."], "notes_on_the_results": {"notes": ["Relaxed SrIn₂O₄: space group Pnma, 28 atoms in the primitive cell, 13.15 Å³ per atom, 6.88 g/cm³", "Neighbours: Sr has 8 O at 2.53 to 2.73 Å. In1 and In2 have 6 O at 2.14 to 2.24 Å [InO₆ octahedron, angles 81 to 105°]. O1, O2 and O3 have 3 In at 2.14 to 2.24 Å and 2 Sr at 2.53 to 2.66 Å. O4 has 3 In (2 at 2.15 and 1 at 2.17 Å) and 2 Sr at 2.72 and 2.73 Å. The shortest Sr–In distance is 3.21 Å, Sr–Sr 3.27 Å and In–In 3.27 Å.", "Formation energy: −2.314 eV per atom, from fcc Sr (space group Fm-3m, ferromagnetic in r²SCAN+rVV10, unlike the real metal; the moments lower it by about 8 meV per atom), fcc In (space group Fm-3m) and O₂ molecules.", "Magnetism: no moments survive from a start with parallel spins.", "Band gap (r²SCAN+rVV10): 2.61 eV, indirect, from a point near k = (0, 0.19, 0.41) to Γ. The least direct gap is 2.66 eV, at Γ. Here k is in the reciprocal axes of the conventional cell."]}, "run_times": {"this_calculation": ["r²SCAN+rVV10 single point (28 atoms, 24 k-points, spin-polarised): 19 s on 4 vCPUs (AMD EPYC).", "r²SCAN+rVV10 single point (28 atoms, 108 k-points): 9 s on 16 vCPUs (AMD EPYC).", "r²SCAN+rVV10 relaxation (28 atoms, 24 k-points, 5 steps): 9 s on 16 vCPUs (Intel Xeon).", "r²SCAN+rVV10 single point with band energies, 3 runs (28 atoms, 24 k-points): from 5 s (bands at 10 k-points) to 20 s (bands at 71 k-points) on 16 vCPUs (AMD EPYC), summing to 38 s.", "Together these used 16 vCPU-minutes."]}}